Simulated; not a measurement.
{"formula": "CuMnGaO4", "space_group": "P4_122", "property": "relaxed structure and formation energy", "method": {"name": "r²SCAN+U (U = 3 eV on Cu and 1.7 eV on Mn)", "program": "dft", "known_error": "On oxides, oxysalts and halides of mono- and divalent Cu in our tests, each left out of the fit of its elements' energies, it missed measured formation enthalpies by 0.02 eV per atom on average. Its competing phases and elements may have used any of our builds. Put on one zero, their energies agreed within 0.13 meV per atom in nine of ten, but about one magnetic run in fifty ended in another state."}, "notes": ["A learned potential took the relaxation's first steps, and DFT finished it. No distortion of lower symmetry was looked for, except any that an order of spins or orbitals brings, so the crystal may be unstable against one.", "The hull is built from a list of measured and predicted phases of these elements, in the same method. Most of those were relaxed by a learned potential and then loosely by DFT, which in a few left the potential's cell as it was.", "The energies of the metals with a U, and of O₂, F₂ and Cl₂, each have a shift that is fitted to measured formation enthalpies.", "A label such as O1 counts that element's sites, in the structure's order.", "Our list of phases has no other structure of this formula, so none was compared.", "In our tests on oxides, the gap in r²SCAN with a U missed measured ones by 0.5 eV on average, and was about as often too wide as too narrow.", "r²SCAN+U can choose the wrong magnetic order, or give one to a crystal that really has none."], "caution": "Some of these results are doubtful; see the notes after them.", "structure": {"cell": {"a": 5.889, "c": 8.317}, "sites": [["Cu", "4c", 0.2502, 0.2502, 0.375], ["Mn", "4a", 0, 0.2478, 0], ["Ga", "4b", 0.5, 0.2497, 0], ["O", "8d", 0.0245, 0.2438, 0.7673], ["O", "8d", 0.2438, 0.4671, 0.9878]], "relaxed_in": "r²SCAN+U (U = 3 eV on Cu and 1.7 eV on Mn)", "before_relaxation": {"source": "a calculated one from the Open Quantum Materials Database", "space_group": "P4_122", "cell": {"a": 5.896, "c": 8.313}, "sites": [["Cu", "4c", 0.2476, 0.2476, 0.375], ["Mn", "4a", 0, 0.2501, 0], ["Ga", "4b", 0.5, 0.2517, 0], ["O", "8d", 0.0224, 0.2458, 0.7642], ["O", "8d", 0.246, 0.4739, 0.9892]]}}, "values": {"formation_energy_eV_per_atom": -1.694, "energy_above_hull_meV_per_atom": 36, "band_gap_eV": 0.49, "gap_is_direct": false, "least_direct_gap_eV": 0.68, "density_g_per_cm3": 5.81, "volume_Å3_per_atom": 10.3, "magnetic_order": "ferromagnetic", "kind_of_order_is_decided_in_this_method": true, "net_moment_μB_per_formula_unit": 3.0, "dimensions_of_bonding": 3, "is_polar": false, "nearest_neighbours_Å": {"Mn–O": 1.93, "Ga–O": 1.98, "Cu–O": 2.0}, "neighbours": {"Cu": "4 O (2 at 2.00 and 2 at 2.02 Å) [CuO₄ tetrahedron]", "Mn": "6 O (2 at 1.93, 2 at 1.94 and 2 at 1.95 Å) [MnO₆ octahedron, angles 82 to 97°]", "Ga": "6 O (2 at 1.98, 2 at 1.99 and 2 at 2.01 Å) [GaO₆ octahedron, angles 81 to 100°]", "O1": "2 Mn at 1.94 and 1.95 Å, 1 Cu at 2.00 Å and 1 Ga at 2.01 Å", "O2": "1 Mn at 1.93 Å, 2 Ga at 1.98 and 1.99 Å and 1 Cu at 2.02 Å"}, "shortest_distances_of_other_pairs_Å": {"Mn–Mn": 2.93, "Ga–Ga": 2.94, "Mn–Ga": 2.94, "Cu–Mn": 3.44, "Cu–Ga": 3.45, "Cu–Cu": 3.6}, "lowest_mixture_of_other_formulas": [{"formula": "Ga2O3", "space_group": "C2/m", "share_of_atoms": 0.357, "formation_energy_eV_per_atom": -2.176, "structure_is_from": "the Materials Project"}, {"formula": "Mn2O3", "space_group": "Pbca", "share_of_atoms": 0.357, "formation_energy_eV_per_atom": -2.018, "structure_is_from": "the Materials Project"}, {"formula": "CuO", "space_group": "C2/c", "share_of_atoms": 0.286, "formation_energy_eV_per_atom": -0.813, "structure_is_from": "the Materials Project"}], "energy_above_that_mixture_meV_per_atom": 36}, "notes_on_the_results": {"notes": ["Through its 4 O, Cu shares corners with 6 Mn and 6 Ga. Through its 6 O, Mn shares edges with 2 Mn and 4 Ga, and corners with 6 Cu. Through its 6 O, Ga shares edges with 4 Mn and 2 Ga, and corners with 6 Cu.", "The formation energy is relative to Cu's fitted energy, Mn's fitted energy, α-Ga and O₂'s fitted energy.", "Occupations of the d shells' natural orbitals, out of 1 for each spin, with U = 3 eV on Cu and 1.7 eV on Mn: Cu, majority 0.99 × 3, 0.98 × 2 and minority 0.99, 0.98, 0.94 × 2, 0.93; Mn, majority 1.00, 0.99 × 2, 0.58, 0.57 and minority 0.28 × 2, 0.11, 0.09 × 2.", "The electrons with a U may settle in several states, and this is the lowest that a search found in this cell.", "The band gap is indirect, from Γ to M. Both edges of the gap belong to the majority spin. The least direct gap within one spin lies at a point near k = (0, 0, 0.23). Here k is in the reciprocal axes of the conventional cell."]}, "run_times": {"relaxation_and_ground_state": ["The learned potential PET-OMat, first guess at the structure, which DFT may not use (28 atoms): 13 s on 4 vCPUs (AMD EPYC).", "r²SCAN+U single point, 12 runs (28 atoms): from 19 s (36 k-points, light settings) to 86 s (36 k-points, spin-polarised) on 4 vCPUs (AMD EPYC), summing to 9.1 min.", "r²SCAN+U single point, 10 runs (spin-polarised): from 18 s (56 atoms, 3×3×3 k-mesh, light settings) to 84 s (56 atoms, 96 k-points) on 16 vCPUs (AMD EPYC), summing to 6.1 min.", "r²SCAN+U search for the lowest filling of the orbitals, 2 runs (28 atoms, 8 k-points, spin-polarised, light settings): 21 to 26 s each on 4 vCPUs (AMD EPYC).", "r²SCAN+U relaxation, 2 runs (spin-polarised): 30 s (28 atoms, 64 k-points, 6 steps) and 47 s (56 atoms, 36 k-points, 5 steps) on 16 vCPUs (AMD EPYC).", "r²SCAN+U single point with band energies, 2 runs (28 atoms, 192 k-points, spin-polarised): 35 s (bands at 18 k-points) and 60 s (bands at 66 k-points) on 16 vCPUs (AMD EPYC).", "Together these used 3.1 vCPU-hours."]}}